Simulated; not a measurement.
{"formula": "K6GaAs3", "space_group": "P2_1/m", "property": "spin–orbit splittings at the band edges", "method": {"name": "r²SCAN with spin–orbit coupling", "program": "dft", "known_error": "In our tests on 11 semiconductors with no atom heavier than tellurium, r²SCAN's split-off energies were typically 5% under the measured ones (in Carrier and Wei, arXiv:cond-mat/0403409), while its gaps are usually too narrow, and its spin splittings have had only one test against measurement (Sakano et al., arXiv:1205.3005)."}, "notes": ["The bands, and so the gap, were made self-consistent with spin–orbit coupling, with no atom moved.", "The crystal has an inversion, which with time reversal keeps every level twofold, so no band's spins are split.", "Coordinates of k are in the reciprocal axes of the conventional cell."], "caution": "The crystal's structure or ground state is in some doubt; see the notes after the results.", "values": {"r²SCAN_gap_without_the_coupling_eV": 0.78, "r²SCAN_gap_with_the_coupling_eV": 0.77, "valence_top_at": "zone-boundary point k = (0.5, 0, 0)", "conduction_bottom_at": "Γ", "valence_spin_splitting_meV": 0, "valence_spin_splitting_coefficient_α_eV_Å": 0, "conduction_spin_splitting_meV": 0, "conduction_spin_splitting_coefficient_α_eV_Å": 0}, "structure": {"cell": {"a": 9.707, "b": 5.663, "c": 11.258, "beta": 100.75}, "sites": [["K", "2e", 0.0391, 0.25, 0.0756], ["K", "2e", 0.0563, 0.25, 0.4601], ["K", "2e", 0.365, 0.25, 0.9794], ["K", "2e", 0.3813, 0.25, 0.3271], ["K", "2e", 0.4109, 0.25, 0.6309], ["K", "2e", 0.7556, 0.25, 0.221], ["Ga", "2e", 0.8221, 0.25, 0.7202], ["As", "2e", 0.072, 0.25, 0.7749], ["As", "2e", 0.674, 0.25, 0.8758], ["As", "2e", 0.7123, 0.25, 0.5096]], "relaxed_in": "r²SCAN+rVV10", "starting_structure": "a guess, made by putting other elements into another crystal's structure, and relaxing or resizing it with learned potentials"}, "ground_state": {"method": "r²SCAN+rVV10", "program": "dft", "energy_above_hull_meV_per_atom": 0, "magnetic_order": "none"}, "notes_on_the_results": {"notes": ["Without the coupling, neither edge is a threefold level that lies clear of the other bands, so no split-off energy is given.", "The remaining notes are on the crystal's structure and ground state.", "At its size, the gap in r²SCAN+rVV10 is typically 20 to 40% too narrow, by our tests, and can be under half the real one."]}, "run_times": {"this_property": ["r²SCAN single point (20 atoms, 18 k-points): 18 s on 4 vCPUs (Intel Xeon).", "r²SCAN single point (20 atoms, 72 k-points): 14 s on 16 vCPUs (Intel Xeon).", "r²SCAN single point with band energies, 3 runs (20 atoms, 48 k-points): from 11 s (bands at 9 k-points) to 35 s (bands at 93 k-points) on 16 vCPUs (Intel Xeon), summing to 62 s.", "r²SCAN+SOC single point with band energies (20 atoms, 24 k-points, with a search for the band edges over many further k-points): 25 s on 16 vCPUs (Intel Xeon).", "Together these used 28 vCPU-minutes."]}}